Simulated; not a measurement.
{"formula": "NaCuGa2Se4", "space_group": "I-4", "property": "effective masses", "method": {"name": "r²SCAN without spin–orbit coupling or phonons, as the bare bands' conductivity masses, averaged over each edge's carriers at 300 K", "program": "The DFT code and BoltzTraP2 26.3.1"}, "notes": ["A carrier's mass is the harmonic mean over directions.", "The distance to the next band is the least at one k-point, among the states within 0.1 eV of the edge.", "The remaining notes are on the crystal's structure and ground state.", "r²SCAN puts Cu's and Ag's filled d levels too high, so such a compound's gap is typically 0.6 to 1.1 eV too narrow, and can close."], "caution": "Some of these results are doubtful; see the notes after them.", "structure": {"cell": {"a": 5.947, "c": 10.941}, "sites": [["Na", "2a", 0, 0, 0], ["Cu", "2c", 0, 0.5, 0.25], ["Ga", "2b", 0, 0, 0.5], ["Ga", "2d", 0, 0.5, 0.75], ["Se", "8g", 0.2253, 0.2286, 0.6353]], "relaxed_in": "r²SCAN", "starting_structure": "a calculated one from the Open Quantum Materials Database"}, "values": {"electron_mass_mₑ": 0.16, "electron_masses_by_direction_mₑ": {"in the ab plane": 0.16, "along c": 0.15}, "electron_density_of_states_mass_mₑ": 0.15, "effective_density_of_conduction_states_at_300_K_per_cm3": 1.4e+18, "conduction_bottom_at": "Γ", "distance_to_the_next_conduction_band_eV": 1.53, "hole_mass_mₑ": 1.3, "hole_masses_by_direction_mₑ": {"in the ab plane": 1.8, "along c": 0.85}, "hole_density_of_states_mass_mₑ": 1.5, "effective_density_of_valence_states_at_300_K_per_cm3": 4.5e+19, "valence_top_at": "Γ", "distance_to_the_next_valence_band_eV": 0.12}, "ground_state": {"method": "r²SCAN", "program": "dft", "energy_above_hull_meV_per_atom": 54, "magnetic_order": "none"}, "notes_on_the_results": {"notes": ["The gap of these bands, 1.00 eV, is well under HSE06's with spin–orbit coupling, 1.78, so a light band's mass is probably too light."], "on_the_method": {"known_error": "These bands' gap is far from HSE06's, which our tests don't cover, and a light band's mass can then be off by a factor of two or more."}}, "run_times": {"this_property": ["r²SCAN single point with band energies, 2 runs (8 atoms, 4×4×4 k-mesh): 21 s (bands at 39 k-points) and 32 s (bands at 91 k-points) on 4 vCPUs (Intel Xeon).", "r²SCAN single point with band energies, 4 runs (8 atoms, 4×4×4 k-mesh): from 15 s to 28 s (both of those: bands at 320 k-points) on 16 vCPUs (Intel Xeon), summing to 87 s.", "BoltzTraP2, band interpolation and Boltzmann transport (8 atoms, 4 bands, 608 irreducible k-points): 26 s on 4 vCPUs (AMD EPYC).", "Together these used 28 vCPU-minutes."]}}